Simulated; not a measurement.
{"material": "amorphous Zr₀.₉Al₀.₁O₁.₉₅ on Si", "family": "amorphous insulators on silicon, germanium and other cubic channels", "design": {"channel": "Si", "host": "Zr", "guest": "Al", "share": 0.1, "nitrogen": 0}, "what": "one periodic stack of amorphous Zr₀.₉Al₀.₁O₁.₉₅ and Si(001), with two interfaces", "formula": "Al4Zr34O90Si88", "method": "A stack is periodic, with two abrupt interfaces on Si(001), and has no native oxide, interlayer, hydrogen or fixed charge. The insulator has just enough extra anions to take the electrons of the faces' cut bonds. The insulator was melted and quenched between the faces by the learned potential PET-MAD, with every mass set to 25 u, under restraints that keep the channel whole, its back bonds free of anions, the anions apart and the film unpolarised. Then r²SCAN relaxed it for up to about eight steps at one k-point, with the channel's inner planes held, and lined up the two sides by the potentials at their atoms. The insulator's edges are medians over 6 cells of the glass alone, which PET-MAD quenched and r²SCAN relaxed. They are from PBE0 with 1/ε∞ of exact exchange, in one snapshot of PET-MAD's zero-point and 300 K vibrations. The channel's edges are HSE06's at r²SCAN's lattice, with the valence edge raised as spin–orbit coupling raises r²SCAN's. The code is our DFT code, but for the channel's lattice and spin–orbit shift and the glass's ε∞, which are VASP's.", "check_against_measurements": {"summary": "This method failed its check, against internal photoemission from one group on 12 channels and photoemission from seven groups on silicon. Between channels, a change in the insulator's conduction edge over the channel's valence edge was 0.68 eV off (root mean square), where 0.5 was allowed and predicting no change gives 0.70. A change of insulator was 0.69 eV off for electrons, against 0.64, and 0.87 for holes, against 0.92. Without silica, both were about twice as far off as predicting no change. Against internal photoemission, the conduction edges of insulators other than silica lay 0.5 eV too low on silicon, on average, and 0.5 eV too high on germanium. Barriers for holes were 0.7 eV too high on average, and Al₂O₃'s and HfO₂'s on silicon 0.9 to 2.3 eV too high. Nine of the alloy channels weren't compared, SiGe among them. The channel's gap, which the barrier for electrons subtracts, is unchecked, as are the density, the permittivity and the bonds.", "properties": {}}, "caveats": ["The potential feels no long-range field, and it sets where the ions near the interface end up, and so the interface's dipole. Melting eight pairs again in r²SCAN moved their mean barriers by up to 0.7 eV, and the standard errors leave that out.", "A stack has a gap if r²SCAN gives it over 0.3 eV at its one k-point. The others are averaged in, and the mean is unsound if they are the majority.", "By our own rule, a cell is partly crystallised if its cations' strongest Bragg peak is over half a perfect crystal's. Glassy ones have 0.15 to 0.4 of it, and some lie between.", "The hybrid's gaps of these glasses can miss those of real films by about 2 eV either way. Silica's is 9.9 eV against a measured 8.9 (Afanas'ev and Stesmans, 2000)."], "why_null": "On silicon, melts by this potential put the conduction edges of Al₂O₃, AlN and ZrO₂ 0.9 to 1.7 eV below those from internal photoemission, so such melts' barriers are left null where the cations are mostly Al or mostly Zr.", "against_photoemission": "This very pair wasn't compared. In the check's ZrO₂ on Si, the insulator's conduction edge over the channel's valence edge is 0.57 eV below the median of 3 series of measurements (whose values span 1.0 eV), and the barrier for holes is 0.30 eV above the median of 3 series of measurements (whose values span 0.6 eV). This design may miss by another amount.", "this_stack": {"electron_barrier_ev": null, "hole_barrier_ev": null, "r2scan_gap_at_one_k_point_ev": 1.038}, "mean_of_all_stacks": {"electron_barrier_ev": null, "hole_barrier_ev": null, "percent_with_a_gap": 100.0}, "partly_crystallised": false, "strongest_bragg_peak_of_the_cations": 0.304, "mean_atom_of_the_channel_faces": {"bonds_to_insulator_anions": 2.0, "bonds_to_insulator_cations": 0.0, "bonds_along_the_face": 0.0, "share_with_under_four_bonds": 0.0}, "largest_force_left_ev_angstrom": 0.041, "quench_ps": 13.8, "structure_from_learned_potential": {"lattice_angstrom": [[10.88, 0.0, 0.0], [0.0, 10.88, 0.0], [0.0, 0.0, 30.607]], "sites_fractional": [["Si", 0.0222, 0.0279, 0.4418], ["Si", 0.2277, 0.2316, 0.4425], ["Si", 0.9666, 0.4764, 0.446], ["Si", 0.2661, 0.7691, 0.4444], ["Si", 0.4734, 0.9734, 0.4438], ["Si", 0.7618, 0.2686, 0.4492], ["Si", 0.5308, 0.534, 0.446], ["Si", 0.7373, 0.7423, 0.4527], ["Si", 0.1184, 0.3774, 0.4012], ["Si", 0.3745, 0.1247, 0.4003], ["Si", 0.1243, 0.8764, 0.3999], ["Si", 0.3777, 0.6274, 0.4014], ["Si", 0.6265, 0.3795, 0.4026], ["Si", 0.8712, 0.1313, 0.4013], ["Si", 0.628, 0.8742, 0.4028], ["Si", 0.8696, 0.6289, 0.4033], ["Si", 0.9981, 0.2514, 0.3554], ["Si", 0.2504, 0.9999, 0.3551], ["Si", 0.9982, 0.7486, 0.3571], ["Si", 0.25, 0.5005, 0.3574], ["Si", 0.5015, 0.2524, 0.3573], ["Si", 0.7496, 0.0009, 0.3572], ["Si", 0.5026, 0.7515, 0.3561], ["Si", 0.7503, 0.5022, 0.3564], ["Si", 0.125, 0.125, 0.311], ["Si", 0.375, 0.375, 0.311], ["Si", 0.125, 0.625, 0.311], ["Si", 0.375, 0.875, 0.311], ["Si", 0.625, 0.125, 0.311], ["Si", 0.875, 0.375, 0.311], ["Si", 0.625, 0.625, 0.311], ["Si", 0.875, 0.875, 0.311], ["Si", 0.0, 0.0, 0.2666], ["Si", 0.25, 0.25, 0.2666], ["Si", 0.0, 0.5, 0.2666], ["Si", 0.25, 0.75, 0.2666], ["Si", 0.5, 0.0, 0.2666], ["Si", 0.75, 0.25, 0.2666], ["Si", 0.5, 0.5, 0.2666], ["Si", 0.75, 0.75, 0.2666], ["Si", 0.125, 0.375, 0.2222], ["Si", 0.375, 0.125, 0.2222], ["Si", 0.125, 0.875, 0.2222], ["Si", 0.375, 0.625, 0.2222], ["Si", 0.625, 0.375, 0.2222], ["Si", 0.875, 0.125, 0.2222], ["Si", 0.625, 0.875, 0.2222], ["Si", 0.875, 0.625, 0.2222], ["Si", 0.0, 0.25, 0.1777], ["Si", 0.25, 0.0, 0.1777], ["Si", 0.0, 0.75, 0.1777], ["Si", 0.25, 0.5, 0.1777], ["Si", 0.5, 0.25, 0.1777], ["Si", 0.75, 0.0, 0.1777], ["Si", 0.5, 0.75, 0.1777], ["Si", 0.75, 0.5, 0.1777], ["Si", 0.125, 0.125, 0.1333], ["Si", 0.375, 0.375, 0.1333], ["Si", 0.125, 0.625, 0.1333], ["Si", 0.375, 0.875, 0.1333], ["Si", 0.625, 0.125, 0.1333], ["Si", 0.875, 0.375, 0.1333], ["Si", 0.625, 0.625, 0.1333], ["Si", 0.875, 0.875, 0.1333], ["Si", 0.998, 0.0031, 0.0863], ["Si", 0.2494, 0.2472, 0.0889], ["Si", 0.0011, 0.5027, 0.0892], ["Si", 0.246, 0.7507, 0.089], ["Si", 0.5052, 0.9974, 0.0876], ["Si", 0.7487, 0.249, 0.0877], ["Si", 0.503, 0.5006, 0.0895], ["Si", 0.7464, 0.7524, 0.088], ["Si", 0.1221, 0.3729, 0.0454], ["Si", 0.3777, 0.1228, 0.0451], ["Si", 0.1258, 0.8756, 0.0424], ["Si", 0.3733, 0.6231, 0.0472], ["Si", 0.6279, 0.3795, 0.0439], ["Si", 0.8668, 0.1252, 0.0398], ["Si", 0.6283, 0.8755, 0.0391], ["Si", 0.8759, 0.6296, 0.0458], ["Si", 0.9753, 0.2769, 0.0004], ["Si", 0.2757, 0.9787, 0.0], ["Si", 0.9758, 0.7726, 0.9999], ["Si", 0.2737, 0.472, 0.0042], ["Si", 0.4842, 0.2683, 0.0026], ["Si", 0.7672, 0.9822, 0.9893], ["Si", 0.4756, 0.7632, 0.0012], ["Si", 0.7741, 0.4881, 0.0006], ["Zr", 0.4658, 0.4165, 0.8399], ["Zr", 0.7712, 0.1516, 0.7932], ["O", 0.1872, 0.3845, 0.7263], ["O", 0.9513, 0.3545, 0.7087], ["O", 0.3615, 0.6101, 0.7661], ["O", 0.8087, 0.8741, 0.6945], ["O", 0.2747, 0.7584, 0.9091], ["O", 0.9639, 0.5754, 0.5843], ["O", 0.7322, 0.3931, 0.647], ["O", 0.6394, 0.0706, 0.7638], ["Zr", 0.5764, 0.1213, 0.9032], ["Zr", 0.8019, 0.9331, 0.8689], ["O", 0.7416, 0.0258, 0.5664], ["Zr", 0.3605, 0.6056, 0.9167], ["O", 0.1609, 0.6701, 0.7062], ["O", 0.7483, 0.3394, 0.8144], ["Zr", 0.6454, 0.6351, 0.9055], ["O", 0.4674, 0.2341, 0.8585], ["O", 0.697, 0.2136, 0.4937], ["O", 0.3484, 0.5518, 0.6676], ["O", 0.1834, 0.6643, 0.6139], ["Al", 0.268, 0.6971, 0.6627], ["O", 0.8844, 0.0087, 0.8098], ["O", 0.6887, 0.8419, 0.8283], ["O", 0.0879, 0.4669, 0.655], ["O", 0.4958, 0.0476, 0.6019], ["O", 0.0203, 0.3373, 0.8025], ["Zr", 0.2374, 0.4707, 0.6181], ["O", 0.271, 0.8922, 0.7313], ["O", 0.0778, 0.8826, 0.6643], ["O", 0.2135, 0.7132, 0.4898], ["Zr", 0.7431, 0.9814, 0.6325], ["O", 0.4034, 0.1002, 0.7703], ["O", 0.6691, 0.1285, 0.6689], ["O", 0.4646, 0.2349, 0.5554], ["O", 0.3784, 0.8731, 0.9884], ["O", 0.79, 0.5717, 0.8666], ["Zr", 0.8837, 0.4595, 0.8235], ["O", 0.5385, 0.8273, 0.7339], ["O", 0.7728, 0.7768, 0.9098], ["O", 0.7134, 0.1053, 0.8575], ["Zr", 0.1076, 0.6326, 0.5339], ["O", 0.3348, 0.8404, 0.6528], ["O", 0.4735, 0.9835, 0.8941], ["O", 0.0164, 0.5405, 0.4904], ["O", 0.0451, 0.8656, 0.7624], ["Zr", 0.0691, 0.1361, 0.6204], ["O", 0.1278, 0.127, 0.4566], ["O", 0.8824, 0.8853, 0.9861], ["Zr", 0.5561, 0.4717, 0.6471], ["O", 0.5208, 0.4869, 0.8984], ["O", 0.2255, 0.039, 0.9551], ["O", 0.4253, 0.4241, 0.5994], ["Zr", 0.374, 0.386, 0.5302], ["O", 0.0099, 0.7032, 0.9545], ["O", 0.9036, 0.0713, 0.6558], ["O", 0.2838, 0.2892, 0.4872], ["O", 0.1176, 0.0936, 0.6998], ["Zr", 0.1265, 0.1322, 0.9118], ["Zr", 0.5408, 0.1799, 0.7239], ["Al", 0.4599, 0.9414, 0.6444], ["O", 0.6318, 0.6362, 0.4623], ["O", 0.4789, 0.4793, 0.4923], ["Al", 0.4213, 0.9426, 0.7471], ["O", 0.1918, 0.812, 0.8283], ["O", 0.7316, 0.5546, 0.956], ["O", 0.582, 0.5396, 0.8118], ["Zr", 0.5974, 0.1131, 0.5363], ["O", 0.2177, 0.2807, 0.6052], ["O", 0.2553, 0.0642, 0.6331], ["Zr", 0.9119, 0.4659, 0.6307], ["O", 0.9575, 0.8147, 0.8572], ["O", 0.5408, 0.2127, 0.9579], ["O", 0.3013, 0.3516, 0.8], ["O", 0.9956, 0.0364, 0.8839], ["O", 0.8673, 0.3711, 0.4623], ["O", 0.9624, 0.9777, 0.4861], ["O", 0.4126, 0.8563, 0.7999], ["Zr", 0.9338, 0.6762, 0.8967], ["Zr", 0.1598, 0.4321, 0.8372], ["O", 0.3767, 0.3681, 0.9904], ["O", 0.0338, 0.7912, 0.5575], ["Zr", 0.0367, 0.5258, 0.7224], ["Zr", 0.5681, 0.7391, 0.7984], ["Zr", 0.3101, 0.1656, 0.8219], ["O", 0.4949, 0.7195, 0.867], ["O", 0.5073, 0.6882, 0.9554], ["Zr", 0.3855, 0.1983, 0.6189], ["O", 0.1116, 0.5722, 0.7838], ["O", 0.631, 0.6317, 0.6446], ["Zr", 0.6703, 0.4622, 0.7586], ["O", 0.2394, 0.5323, 0.9574], ["O", 0.1914, 0.2699, 0.8713], ["O", 0.369, 0.8725, 0.4571], ["O", 0.9037, 0.1375, 0.7387], ["O", 0.7231, 0.0188, 0.9392], ["O", 0.8753, 0.3829, 0.9869], ["O", 0.9446, 0.2822, 0.6233], ["Zr", 0.0681, 0.9558, 0.825], ["O", 0.6869, 0.6564, 0.7517], ["O", 0.7898, 0.7996, 0.4981], ["O", 0.448, 0.2911, 0.6738], ["Zr", 0.9984, 0.7442, 0.6252], ["Zr", 0.8221, 0.2353, 0.6797], ["Zr", 0.3566, 0.8624, 0.8657], ["Zr", 0.6687, 0.7478, 0.6953], ["Zr", 0.8962, 0.9114, 0.5402], ["O", 0.0352, 0.2279, 0.9554], ["Zr", 0.0771, 0.2364, 0.7442], ["O", 0.0105, 0.0455, 0.5732], ["O", 0.4406, 0.032, 0.693], ["O", 0.2404, 0.0269, 0.8606], ["Zr", 0.2163, 0.7389, 0.7689], ["O", 0.6021, 0.8704, 0.6476], ["O", 0.8647, 0.5165, 0.7635], ["Al", 0.2253, 0.9616, 0.6793], ["O", 0.5042, 0.3441, 0.768], ["O", 0.3131, 0.5188, 0.8593], ["O", 0.5229, 0.0161, 0.4919], ["O", 0.1399, 0.1183, 0.7913], ["Zr", 0.3655, 0.4524, 0.7357], ["O", 0.8515, 0.8413, 0.6067], ["O", 0.0215, 0.5187, 0.8695], ["O", 0.2303, 0.495, 0.5513], ["Zr", 0.9631, 0.9611, 0.7151], ["O", 0.5438, 0.4992, 0.7111], ["O", 0.917, 0.6206, 0.6723], ["O", 0.7076, 0.2866, 0.7316]]}, "structure_after_r2scan": {"lattice_angstrom": [[10.88, 0.0, 0.0], [0.0, 10.88, 0.0], [0.0, 0.0, 30.607]], "sites_fractional": [["Si", 0.0231, 0.0272, 0.4408], ["Si", 0.2267, 0.23, 0.4406], ["Si", 0.9684, 0.4738, 0.4442], ["Si", 0.2678, 0.7687, 0.443], ["Si", 0.4742, 0.9711, 0.4423], ["Si", 0.7636, 0.2683, 0.4475], ["Si", 0.5323, 0.5329, 0.4447], ["Si", 0.7378, 0.74, 0.4508], ["Si", 0.1191, 0.3764, 0.4001], ["Si", 0.3757, 0.1242, 0.4001], ["Si", 0.1243, 0.8754, 0.3998], ["Si", 0.3781, 0.6259, 0.4011], ["Si", 0.6267, 0.3786, 0.4021], ["Si", 0.8713, 0.1291, 0.4009], ["Si", 0.6286, 0.873, 0.4021], ["Si", 0.8714, 0.6277, 0.403], ["Si", 0.9975, 0.2503, 0.3549], ["Si", 0.2504, 0.9994, 0.3549], ["Si", 0.9985, 0.7484, 0.3566], ["Si", 0.2504, 0.5003, 0.3567], ["Si", 0.5015, 0.252, 0.3567], ["Si", 0.7495, 0.0003, 0.3565], ["Si", 0.5023, 0.7506, 0.3557], ["Si", 0.7508, 0.502, 0.356], ["Si", 0.125, 0.125, 0.311], ["Si", 0.375, 0.375, 0.311], ["Si", 0.125, 0.625, 0.311], ["Si", 0.375, 0.875, 0.311], ["Si", 0.625, 0.125, 0.311], ["Si", 0.875, 0.375, 0.311], ["Si", 0.625, 0.625, 0.311], ["Si", 0.875, 0.875, 0.311], ["Si", 0.0, 0.0, 0.2666], ["Si", 0.25, 0.25, 0.2666], ["Si", 0.0, 0.5, 0.2666], ["Si", 0.25, 0.75, 0.2666], ["Si", 0.5, 0.0, 0.2666], ["Si", 0.75, 0.25, 0.2666], ["Si", 0.5, 0.5, 0.2666], ["Si", 0.75, 0.75, 0.2666], ["Si", 0.125, 0.375, 0.2222], ["Si", 0.375, 0.125, 0.2222], ["Si", 0.125, 0.875, 0.2222], ["Si", 0.375, 0.625, 0.2222], ["Si", 0.625, 0.375, 0.2222], ["Si", 0.875, 0.125, 0.2222], ["Si", 0.625, 0.875, 0.2222], ["Si", 0.875, 0.625, 0.2222], ["Si", 0.0, 0.25, 0.1777], ["Si", 0.25, 0.0, 0.1777], ["Si", 0.0, 0.75, 0.1777], ["Si", 0.25, 0.5, 0.1777], ["Si", 0.5, 0.25, 0.1777], ["Si", 0.75, 0.0, 0.1777], ["Si", 0.5, 0.75, 0.1777], ["Si", 0.75, 0.5, 0.1777], ["Si", 0.125, 0.125, 0.1333], ["Si", 0.375, 0.375, 0.1333], ["Si", 0.125, 0.625, 0.1333], ["Si", 0.375, 0.875, 0.1333], ["Si", 0.625, 0.125, 0.1333], ["Si", 0.875, 0.375, 0.1333], ["Si", 0.625, 0.625, 0.1333], ["Si", 0.875, 0.875, 0.1333], ["Si", 0.9986, 0.0021, 0.0863], ["Si", 0.2497, 0.2468, 0.0888], ["Si", 0.0026, 0.5012, 0.0892], ["Si", 0.2468, 0.7498, 0.0889], ["Si", 0.5049, 0.9973, 0.0875], ["Si", 0.7496, 0.2479, 0.0877], ["Si", 0.503, 0.5001, 0.0893], ["Si", 0.7476, 0.7513, 0.0882], ["Si", 0.1221, 0.3711, 0.0445], ["Si", 0.3773, 0.1222, 0.0447], ["Si", 0.1261, 0.8744, 0.0421], ["Si", 0.3729, 0.6219, 0.0464], ["Si", 0.6277, 0.3772, 0.0438], ["Si", 0.8682, 0.1242, 0.0394], ["Si", 0.6281, 0.8735, 0.0392], ["Si", 0.8771, 0.6278, 0.046], ["Si", 0.9751, 0.2753, 0.9994], ["Si", 0.2763, 0.9774, 0.0001], ["Si", 0.9765, 0.7703, 0.0002], ["Si", 0.2738, 0.4701, 0.0039], ["Si", 0.4841, 0.2669, 0.0023], ["Si", 0.7687, 0.9789, 0.9906], ["Si", 0.4752, 0.7629, 0.001], ["Si", 0.775, 0.4854, 0.002], ["Zr", 0.4731, 0.4109, 0.8408], ["Zr", 0.7747, 0.1426, 0.7926], ["O", 0.1923, 0.3768, 0.726], ["O", 0.9547, 0.3525, 0.7086], ["O", 0.3728, 0.604, 0.7656], ["O", 0.8148, 0.869, 0.6939], ["O", 0.2785, 0.7505, 0.9075], ["O", 0.9708, 0.5682, 0.5845], ["O", 0.7363, 0.387, 0.6466], ["O", 0.6449, 0.0617, 0.7621], ["Zr", 0.5827, 0.1153, 0.9041], ["Zr", 0.8063, 0.9244, 0.867], ["O", 0.7449, 0.0201, 0.5651], ["Zr", 0.3634, 0.5985, 0.918], ["O", 0.1702, 0.6644, 0.706], ["O", 0.7507, 0.3288, 0.8147], ["Zr", 0.6494, 0.6325, 0.9069], ["O", 0.4722, 0.2292, 0.8583], ["O", 0.7003, 0.2132, 0.4927], ["O", 0.355, 0.5467, 0.6659], ["O", 0.1882, 0.6605, 0.6136], ["Al", 0.2743, 0.6926, 0.6619], ["O", 0.8893, 0.0001, 0.8079], ["O", 0.6957, 0.8309, 0.8259], ["O", 0.0946, 0.4613, 0.6551], ["O", 0.5002, 0.0462, 0.6021], ["O", 0.0253, 0.3332, 0.8019], ["Zr", 0.2412, 0.4654, 0.6172], ["O", 0.2782, 0.8872, 0.7302], ["O", 0.0834, 0.8763, 0.6637], ["O", 0.215, 0.7106, 0.4884], ["Zr", 0.7487, 0.9774, 0.6309], ["O", 0.4097, 0.0938, 0.7705], ["O", 0.6754, 0.1235, 0.6679], ["O", 0.4643, 0.2265, 0.5519], ["O", 0.3792, 0.8727, 0.9869], ["O", 0.7953, 0.5629, 0.869], ["Zr", 0.8847, 0.4489, 0.8258], ["O", 0.5445, 0.8211, 0.7336], ["O", 0.7789, 0.773, 0.9085], ["O", 0.7163, 0.0941, 0.8562], ["Zr", 0.1119, 0.6273, 0.5319], ["O", 0.3404, 0.8366, 0.6517], ["O", 0.479, 0.9789, 0.8926], ["O", 0.0198, 0.5351, 0.4892], ["O", 0.0533, 0.8607, 0.7616], ["Zr", 0.0744, 0.1305, 0.6197], ["O", 0.1274, 0.1267, 0.4562], ["O", 0.8829, 0.8815, 0.9849], ["Zr", 0.5596, 0.465, 0.6465], ["O", 0.5267, 0.4837, 0.8984], ["O", 0.2264, 0.0375, 0.9548], ["O", 0.4284, 0.4103, 0.599], ["Zr", 0.3763, 0.3809, 0.528], ["O", 0.0131, 0.7016, 0.9544], ["O", 0.9085, 0.0658, 0.6552], ["O", 0.2828, 0.2911, 0.485], ["O", 0.1215, 0.0873, 0.6991], ["Zr", 0.128, 0.1293, 0.9114], ["Zr", 0.5456, 0.1745, 0.7234], ["Al", 0.4657, 0.9382, 0.644], ["O", 0.632, 0.6353, 0.4617], ["O", 0.482, 0.476, 0.4913], ["Al", 0.4283, 0.9375, 0.7469], ["O", 0.198, 0.806, 0.8275], ["O", 0.7296, 0.5545, 0.9578], ["O", 0.5905, 0.5316, 0.8112], ["Zr", 0.6026, 0.1102, 0.534], ["O", 0.2195, 0.276, 0.6036], ["O", 0.261, 0.0611, 0.6333], ["Zr", 0.9168, 0.4607, 0.6311], ["O", 0.9636, 0.8088, 0.8562], ["O", 0.5382, 0.2098, 0.957], ["O", 0.3092, 0.3474, 0.7997], ["O", 0.9996, 0.0327, 0.8818], ["O", 0.8691, 0.3697, 0.4613], ["O", 0.9638, 0.9771, 0.4857], ["O", 0.4164, 0.8475, 0.7989], ["Zr", 0.9406, 0.6715, 0.8967], ["Zr", 0.1655, 0.4286, 0.8362], ["O", 0.379, 0.3691, 0.9887], ["O", 0.0342, 0.7835, 0.5563], ["Zr", 0.0439, 0.5209, 0.7225], ["Zr", 0.5722, 0.7292, 0.7969], ["Zr", 0.316, 0.1604, 0.8222], ["O", 0.5001, 0.7141, 0.8657], ["O", 0.5087, 0.6892, 0.9545], ["Zr", 0.3898, 0.1963, 0.6166], ["O", 0.1241, 0.567, 0.7824], ["O", 0.6354, 0.6245, 0.6448], ["Zr", 0.6772, 0.4545, 0.7581], ["O", 0.2369, 0.5275, 0.9564], ["O", 0.1949, 0.2645, 0.8698], ["O", 0.3691, 0.8725, 0.457], ["O", 0.9093, 0.1319, 0.7381], ["O", 0.7241, 0.0162, 0.9402], ["O", 0.8753, 0.382, 0.9854], ["O", 0.9488, 0.277, 0.624], ["Zr", 0.0742, 0.9492, 0.8246], ["O", 0.6895, 0.6463, 0.7489], ["O", 0.792, 0.7964, 0.4966], ["O", 0.4515, 0.282, 0.6731], ["Zr", 0.0038, 0.7392, 0.6235], ["Zr", 0.8275, 0.2296, 0.6793], ["Zr", 0.3635, 0.8556, 0.8654], ["Zr", 0.6744, 0.7444, 0.694], ["Zr", 0.8975, 0.9053, 0.5384], ["O", 0.0325, 0.2263, 0.9534], ["Zr", 0.0805, 0.2301, 0.7441], ["O", 0.0147, 0.0385, 0.5734], ["O", 0.4498, 0.0244, 0.6936], ["O", 0.2451, 0.0211, 0.8597], ["Zr", 0.2267, 0.7345, 0.7684], ["O", 0.6078, 0.866, 0.646], ["O", 0.8696, 0.5105, 0.7664], ["Al", 0.2299, 0.9562, 0.6787], ["O", 0.5101, 0.3362, 0.7675], ["O", 0.319, 0.5115, 0.8602], ["O", 0.5295, 0.0117, 0.4902], ["O", 0.1462, 0.1131, 0.7903], ["Zr", 0.3708, 0.4445, 0.7362], ["O", 0.8557, 0.8364, 0.6062], ["O", 0.0279, 0.5161, 0.868], ["O", 0.2364, 0.493, 0.551], ["Zr", 0.9687, 0.9547, 0.7149], ["O", 0.5481, 0.4861, 0.7103], ["O", 0.9248, 0.6158, 0.6722], ["O", 0.7135, 0.2787, 0.7316]]}, "definitions": "The barrier for holes is the channel's valence edge less the insulator's, and that for electrons is the insulator's conduction edge less the channel's. By our own rule, the glass's valence edge passes over one filled level for every 20 anions, which in oxides usually puts it 0.2 to 0.7 eV under the highest, and with nitrogen can put it further. Its conduction edge passes over up to as many empty levels that are spread over fewer than ten atoms.", "run_times": ["r²SCAN and HSE06 on the channel's crystal in our DFT code (8 atoms): 26 s on 16 vCPUs (Intel Xeon).", "melt, quench and vibrations of the glass with PET-MAD, 6 runs (103 atoms): 2,084 to 2,220 s each on 4 vCPUs (AMD EPYC).", "r²SCAN relaxation of the glass in our DFT code, 6 runs (103 atoms): 127 to 911 s each on 16 vCPUs (AMD EPYC, Intel Xeon).", "levels of the glass in our DFT code, once with HSE06 and twice with dielectric-dependent PBE0, 6 runs (103 atoms): 203 to 425 s each on 16 vCPUs (AMD EPYC, Intel Xeon).", "melt and quench of the insulator on the channel with PET-MAD, 10 runs (216 atoms): 634 to 1,511 s each on 16 vCPUs (AMD EPYC, Intel Xeon).", "r²SCAN relaxation of the stack in our DFT code, 10 runs (216 atoms): 93 to 169 s each on 16 vCPUs (AMD EPYC, Intel Xeon)."]}